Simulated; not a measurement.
{"material": "amorphous Ge₄₃Se₄₀S₁₇", "nominal_atomic_percent": {"Ge": 43.0, "S": 17.0, "Se": 40.0}, "how_its_cells_were_made": "A learned potential (a NEP) cooled 6 melts of about 100 atoms (starting temperature 1200 K) at 0.7 K/ps, under 0.3 GPa, and another, PET-MAD, annealed them. VASP, in r²SCAN+rVV10 without spin, then relaxed each glass's atoms and volume at 0 K. The melts were cooled under a load, which was chosen to bring six trial glasses near their measured densities. So fast a quench leaves more disorder than a real glass has, and the composition may really crystallise or unmix.", "cell": "Number 2 of 6. One cell's values scatter about the glass's.", "atoms_in_the_cell": {"Ge": 43, "S": 17, "Se": 40}, "structure": {"method": "A learned potential's quench, last relaxed in r²SCAN+rVV10 by our DFT code.", "cubic_cell_side_angstrom": 14.026, "positions_angstrom": {"Ge": [[6.21, 12.43, 4.7], [3.66, 10.82, 12.05], [4.91, 4.86, 2.53], [3.53, 4.44, 6.44], [1.91, 2.58, 2.66], [8.45, 4.67, 9.44], [0.43, 10.1, 10.37], [12.08, 0.75, 7.17], [9.25, 2.63, 12.74], [11.41, 10.06, 0.58], [13.61, 2.88, 6.46], [2.45, 7.49, 12.84], [12.22, 2.29, 1.68], [4.4, 3.58, 10.16], [0.61, 3.69, 8.59], [9.39, 0.49, 9.96], [6.0, 4.85, 6.07], [0.33, 13.57, 3.25], [9.73, 12.83, 4.59], [11.23, 11.63, 9.38], [10.91, 6.45, 2.49], [7.93, 11.11, 1.97], [0.22, 10.09, 4.34], [7.82, 1.22, 6.53], [8.23, 4.44, 0.98], [3.89, 7.56, 9.83], [0.77, 9.05, 6.59], [3.18, 11.71, 3.72], [10.84, 7.93, 9.65], [12.98, 6.29, 5.47], [7.53, 7.55, 7.99], [12.2, 2.32, 10.45], [4.9, 0.04, 10.9], [3.25, 0.74, 8.04], [1.52, 1.64, 9.49], [9.74, 10.0, 12.43], [1.17, 10.95, 0.78], [7.97, 7.97, 1.0], [2.91, 6.57, 5.27], [12.05, 10.61, 3.22], [13.71, 5.17, 13.83], [8.05, 9.88, 9.2], [1.83, 2.87, 5.26]], "S": [[8.12, 11.6, 5.5], [1.02, 12.19, 4.98], [11.33, 1.74, 12.43], [1.62, 6.31, 0.48], [12.35, 10.3, 11.0], [2.93, 8.38, 6.58], [10.23, 9.73, 8.2], [3.32, 9.36, 13.78], [4.86, 2.27, 8.26], [13.22, 12.3, 1.86], [4.69, 12.61, 12.76], [12.03, 4.32, 5.73], [13.1, 1.29, 3.78], [6.16, 3.83, 4.04], [4.06, 6.37, 11.87], [3.68, 3.32, 1.52], [8.78, 8.37, 10.98]], "Se": [[0.74, 10.86, 8.13], [6.05, 5.2, 0.46], [6.59, 7.13, 5.8], [2.08, 9.55, 2.96], [13.62, 9.18, 0.18], [9.96, 1.12, 5.34], [4.85, 9.82, 10.33], [2.81, 2.0, 11.42], [4.12, 6.96, 3.19], [5.85, 12.19, 2.33], [0.45, 2.78, 0.64], [2.63, 5.05, 8.65], [8.25, 9.15, 3.17], [0.86, 6.26, 4.06], [8.86, 5.42, 3.05], [1.5, 11.75, 11.65], [2.72, 0.7, 5.72], [7.71, 1.88, 11.17], [6.29, 5.93, 9.31], [4.53, 11.15, 5.72], [7.76, 13.73, 8.29], [6.27, 0.78, 4.8], [3.96, 12.76, 8.99], [7.58, 10.28, 13.77], [10.59, 7.69, 0.47], [8.53, 2.08, 0.92], [1.23, 7.86, 10.73], [9.43, 4.99, 13.01], [9.68, 6.35, 7.95], [7.99, 3.65, 6.91], [13.28, 4.43, 10.44], [11.31, 7.69, 4.48], [10.7, 2.42, 8.57], [13.55, 0.39, 9.96], [9.46, 12.01, 11.15], [11.66, 11.8, 5.36], [9.63, 12.8, 2.21], [13.42, 7.33, 7.54], [12.65, 4.87, 2.15], [2.35, 0.27, 2.25]]}}, "density": {"method": "The volume that VASP's r²SCAN+rVV10 gave after the learned potential's quench.", "known_error": "It was about 4% under the measured density in 32 chalcogenide glasses and films.", "g_per_cm3": 4.11}, "thermal_conductivity": {"method": "Calculated by the harmonic theory of Allen and Feldman, in r²SCAN+rVV10 without spin, by our plane-wave PAW DFT code. That relaxed the cell's atoms again at its volume, to 0.003 eV/Å, and found its force constants by perturbation theory, at 300 eV and Γ. They were interpolated to 4×4×4 wavevectors, with the long-ranged forces of the Born charges. A mode's diffusivity sums its couplings to the others by the heat flux, and we gave that sum's delta function a Gaussian's standard deviation of 0.45 meV, which is four spacings of the lower half of the modes. The modes have Bose–Einstein statistics, and the structure is frozen at every temperature. Anharmonicity, the long free paths of sound waves, any electrons' heat and a film's interfaces are left out.", "known_error": "It usually reads low, and it failed its check on changes. For about 35 chalcogenide glasses and films at room temperature, it gave a median of about 0.75 of the measured value, and 0.6 to 1.15 for eight in ten. Most bulk selenides read about 0.7, as did Ge₂Sb₂Te₅, the best-measured film, while one laboratory's films and two Te-rich glasses mostly read high. It followed the changes among bulk Ge–Ga–Se glasses, but among like tellurides it did worse than assuming none. Other temperatures are unchecked, and many such glasses soften or crystallise below 600 K.", "at_300_k_w_per_m_k": 0.183, "along_x_y_and_z_at_300_k_w_per_m_k": [0.198, 0.184, 0.168], "by_temperature_w_per_m_k": {"100 K": 0.16, "150 K": 0.173, "200 K": 0.179, "250 K": 0.182, "300 K": 0.183, "400 K": 0.185, "500 K": 0.186, "600 K": 0.186}}, "dielectric_response": {"method": "Perturbation theory in r²SCAN+rVV10 by our DFT code, on one shifted k-point, with the ions' part from the harmonic modes at Γ. One soft mode can dominate that part in a cell.", "known_error": "These weren't checked against measurements, and defect levels in a quenched cell's gap can inflate them. In 99 chalcogenide cells the electronic constant was a median 6% above that of a method in VASP, and the static one 9%. In this cell, the program warned that the k-points may be too few for this response.", "electronic_dielectric_constant": 8.4, "static_dielectric_constant": 15.5, "mean_born_charges_e": {"Ge": 2.2, "S": -1.97, "Se": -1.53}}, "run_times": ["r²SCAN+rVV10 relaxation, perturbation theory with a field and Allen–Feldman sums in our DFT code (100 atoms): 783 s on 16 vCPUs (AMD EPYC)."]}